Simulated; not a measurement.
{"formula": "LuAgO2", "space_group": "R-3m", "property": "spin–orbit splittings at the band edges", "method": {"name": "r²SCAN with spin–orbit coupling", "program": "dft", "known_error": "In our tests on 11 semiconductors with no atom heavier than tellurium, r²SCAN's split-off energies were typically 5% under the measured ones (in Carrier and Wei, arXiv:cond-mat/0403409), while its gaps are usually too narrow, and its spin splittings have had only one test against measurement (Sakano et al., arXiv:1205.3005)."}, "notes": ["The bands, and so the gap, were made self-consistent with spin–orbit coupling, with no atom moved.", "The crystal has an inversion, which with time reversal keeps every level twofold, so no band's spins are split.", "r²SCAN puts lutetium's filled 4f level too high, so it may form the valence top here or mix into it, where a real crystal's doesn't.", "Coordinates of k are in the reciprocal axes of the conventional cell.", "The remaining notes are on the crystal's structure and ground state.", "r²SCAN puts Cu's and Ag's filled d levels too high, so such a compound's gap is typically 0.8 to 1.5 eV too narrow, and can close."], "structure": {"cell": {"a": 3.4, "c": 18.7}, "sites": [["Ag", "3a", 0, 0, 0], ["Lu", "3b", 0, 0, 0.5], ["O", "6c", 0, 0, 0.1106]], "relaxed_in": "r²SCAN", "starting_structure": "a calculated one from the Materials Project"}, "values": {"r²SCAN_gap_without_the_coupling_eV": 2.48, "r²SCAN_gap_with_the_coupling_eV": 2.42, "valence_top_at": "zone-boundary point k = (0.5, 0, 0.5)", "conduction_bottom_at": "Γ", "valence_spin_splitting_meV": 0, "valence_spin_splitting_coefficient_α_eV_Å": 0, "conduction_spin_splitting_meV": 0, "conduction_spin_splitting_coefficient_α_eV_Å": 0}, "ground_state": {"method": "r²SCAN", "program": "dft", "energy_above_hull_meV_per_atom": 0, "magnetic_order": "none"}, "notes_on_the_results": {"notes": ["Without the coupling, neither edge is a threefold level that lies clear of the other bands, so no split-off energy is given."]}, "run_times": {"this_property": ["r²SCAN+SOC single point with band energies (4 atoms, 196 k-points, with a search for the band edges over many further k-points): 12 s on 4 vCPUs (AMD EPYC)."]}}